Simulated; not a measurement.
{"formula": "BaSrNi4V4O16", "space_group": "I-4c2", "property": "piezoelectric response", "method": {"name": "r²SCAN+U (U = 2.4 eV on Ni and 1 eV on V), from the Berry phases and stresses of strained cells, the Born charges and the vibrations at Γ, at 0 K", "program": "dft", "known_error": "In our tests of r²SCAN on three crystals like wurtzite, d₃₃ was 2 to 20% from the measured one, and a soft crystal's coefficients, or those whose electrons' and atoms' parts largely cancel, can be much further off; none of those tests was on a magnet."}, "notes": ["The coefficients are the independent ones of one domain, in Voigt's notation, with x along a and y in the plane of a and b. e is for a held strain, and d for a free crystal. Both change sign in the inverted crystal.", "The remaining notes are on the crystal's structure and ground state.", "In our tests on oxides of divalent Mn or Ni, the gap in r²SCAN with a U was mostly too narrow, by up to 1.8 eV.", "r²SCAN+U can choose the wrong magnetic order, or give one to a crystal that really has none."], "caution": "Some of these results are doubtful; see the notes after them.", "structure": {"cell": {"a": 12.274, "c": 8.327}, "sites": [["Ba", "4b", 0, 0, 0], ["Sr", "4c", 0, 0.5, 0.25], ["Ni", "8e", 0.169, 0.169, 0.25], ["Ni", "8h", 0.168, 0.668, 0], ["V", "16i", 0.0798, 0.2524, 0.8744], ["O", "16i", 0.0023, 0.342, 0.472], ["O", "16i", 0.0029, 0.1645, 0.2748], ["O", "16i", 0.1592, 0.327, 0.7415], ["O", "16i", 0.1591, 0.1766, 0.0068]], "relaxed_in": "r²SCAN+U (U = 2.4 eV on Ni and 1 eV on V)", "starting_structure": "a calculated one from the Materials Project"}, "values": {"largest_longitudinal_e_C_per_m2": null, "largest_longitudinal_d_pC_per_N": null, "largest_shear_d_pC_per_N": null, "size_of_hydrostatic_d_pC_per_N": null, "largest_longitudinal_g_mV_m_per_N": null, "largest_thickness_coupling_k2_percent": null, "largest_shear_thickness_coupling_k2_percent": null, "largest_clamped_film_e31f_C_per_m2": null, "largest_harvesting_figure_GPa": null, "e_C_per_m2": null, "d_pC_per_N": null}, "ground_state": {"method": "r²SCAN+U", "program": "dft", "energy_above_hull_meV_per_atom": 0, "magnetic_order": "antiferromagnetic"}, "notes_on_the_results": {"notes": ["No reliable coefficients were found. With the atoms free, the lowest eigenvalue of the elastic constants, which counts a shear's constant twice, is −65.2 GPa. That rests on the vibration at 15 cm⁻¹, a small error in which would change it greatly, so the calculation can't tell whether the crystal is mechanically stable. The lowest eigenvalue belongs to a strain in the proportions ε₁ = 1, ε₂ = −1, with x along a and y in the plane of a and b. What the strained cells gave in r²SCAN+U follows. Those numbers are for a cell that is held in this shape, and don't count as results. Elastic constants, with the atoms free and no field: C₁₁ = 93.8, C₁₂ = 159, C₁₃ = 64.6, C₃₃ = 156, C₄₄ = 55.8 and C₆₆ = 53.3 GPa. Piezoelectric stress coefficients, with x along a and y in the plane of a and b: e₁₅ = −0.12 and e₃₁ = −6.94 C/m².", "The lowest vibration at Γ, at 15 cm⁻¹, is too near zero to tell whether the crystal would distort."]}, "run_times": {"this_property": ["r²SCAN+U finite-difference Γ-point phonons with their ground state (52 atoms, 3×3×3 k-mesh, spin-polarised): 30 min on 16 vCPUs (AMD EPYC).", "r²SCAN+U single point with Berry-phase polarisation, 46 runs (52 atoms, 3×3×3 k-mesh, spin-polarised): 26 s to 4.0 min each on 16 vCPUs, summing to 71 min.", "HSE06 single point (52 atoms, 4 k-points, spin-polarised): 59 s on 16 vCPUs (AMD EPYC 9R45).", "HSE06 DFPT permittivity and Born charges with their ground state (52 atoms, 4 k-points, further k-points of its own for the field's response, spin-polarised): 19 min on 32 vCPUs (Intel Xeon).", "Together these used 37 vCPU-hours."]}}